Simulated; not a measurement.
{"formula": "Bi4MgS7", "space_group": "Cm", "property": "quasiparticle band gap", "method": {"name": "G₀W₀ from r²SCAN, without phonons or spin–orbit coupling, but for the values that name the coupling", "program": "dft", "known_error": "In our tests on nine simple compounds of Tl, Pb or Bi, G₀W₀ from r²SCAN was 0.3 eV too wide on average with spin–orbit coupling."}, "notes": ["For the gap with spin–orbit coupling, each band edge is moved as the coupling moves it in r²SCAN.", "The DFT code gives the quasiparticle levels, and our own scripts extrapolate them in plane waves and k-points and interpolate them onto a denser mesh of k-points.", "Coordinates of k are in the reciprocal axes of the conventional cell."], "structure": {"cell": {"a": 12.886, "b": 3.947, "c": 12.023, "beta": 105.45}, "sites": [["Bi", "2a", 0, 0, 0], ["Bi", "2a", 0.1488, 0, 0.4322], ["Bi", "2a", 0.3107, 0, 0.1561], ["Bi", "2a", 0.6603, 0, 0.7467], ["Mg", "2a", 0.8982, 0, 0.5737], ["S", "2a", 0.0268, 0, 0.7719], ["S", "2a", 0.2847, 0, 0.6383], ["S", "2a", 0.3425, 0, 0.9466], ["S", "2a", 0.528, 0, 0.5348], ["S", "2a", 0.6608, 0, 0.0412], ["S", "2a", 0.7701, 0, 0.3745], ["S", "2a", 0.9664, 0, 0.2128]], "relaxed_in": "r²SCAN+rVV10", "starting_structure": "a calculated one from the Alexandria database"}, "values": {"band_gap_eV": 1.85, "gap_type": "direct, or nearly so", "valence_top_at": "zone-boundary point k = (1, 0, −0.5)", "conduction_bottom_at": "zone-boundary point k = (1, 0, −0.5)", "least_direct_gap_eV": 1.85, "numerical_error_eV": 0.06, "quasiparticle_weight_at_valence_top": 0.75, "quasiparticle_weight_at_conduction_bottom": 0.79, "gap_between_the_same_states_in_r²SCAN_eV": 1.49, "gap_between_the_same_states_with_bare_exchange_eV": 6.7, "band_gap_with_spin_orbit_eV": 1.04, "gap_type_with_spin_orbit": "indirect, but nearly direct", "conduction_bottom_with_spin_orbit_at": "near k = (0.98, 0, −0.38)", "least_direct_gap_with_spin_orbit_eV": 1.06}, "ground_state": {"method": "r²SCAN+rVV10", "program": "dft", "energy_above_hull_meV_per_atom": 18, "band_gap_eV": 1.48, "band_gap_with_spin_orbit_eV": 0.68, "magnetic_order": "none"}, "notes_on_the_results": {"notes": ["G₀W₀ starts from r²SCAN without rVV10, whose gap on this structure is 1.49 eV.", "Other k-points, in another valley or along a flat band, lie so near an edge in energy that whether the gap is direct is too close to tell. Taken at face value, the valence band is 0.04 eV lower at the zone-boundary point k = (1, 0, 0) than at the zone-boundary point k = (1, 0, −0.5), and the conduction band is 0.05 eV higher at the zone-boundary point k = (1, 0, 0) than at the zone-boundary point k = (1, 0, −0.5).", "On 24 k-points, with the screening and the empty bands cut off at 100 eV, G₀W₀'s gap is an unconverged 1.73 eV. Extrapolating the mesh, from 12 and 24 points, changes that by 0.00 eV. Extrapolating the basis, by runs with harder PAW files and cutoffs of up to 260 eV on a coarser mesh, and by a remainder that is fitted to higher cutoffs in small cells, changes it by +0.13 eV. The numerical error is about ±0.06 eV, mostly from the basis."]}, "run_times": {"this_property": ["G₀W₀@r²SCAN quasiparticle energies with their ground state, 4 runs (12 atoms): from 14 s (3 k-points, 725 bands, 100 eV screening cutoff) to 64 s (3 k-points, 1,491 bands, 165 eV screening cutoff) on 4 vCPUs (AMD EPYC), summing to 2.7 min.", "G₀W₀@r²SCAN quasiparticle energies with their ground state, 2 runs (12 atoms): 36 s (24 k-points, 725 bands, 100 eV screening cutoff) and 80 s (3 k-points, 2,878 bands, 260 eV screening cutoff) on 16 vCPUs (AMD EPYC).", "r²SCAN+rVV10 single point with band energies, 2 runs (12 atoms, 36 k-points): 10 s (bands at 1 k-point) and 13 s (bands at 6 k-points) on 4 vCPUs (AMD EPYC).", "r²SCAN single point, 2 runs (12 atoms): 10 s (36 k-points) and 17 s (120 k-points) on 4 vCPUs (AMD EPYC).", "r²SCAN single point with band energies (12 atoms, 36 k-points, bands at 98 k-points): 15 s on 16 vCPUs (AMD EPYC).", "r²SCAN single point with band energies (12 atoms, 36 k-points, bands at 20 k-points): 16 s on 4 vCPUs (AMD EPYC).", "r²SCAN+SOC single point with band energies (12 atoms, 36 k-points, with a search for the band edges over many further k-points): 22 s on 16 vCPUs (Intel Xeon).", "r²SCAN single point with band energies (12 atoms, 36 k-points, bands at 1 k-point): 12 s on 4 vCPUs (AMD EPYC).", "Together these used 57 vCPU-minutes."]}}